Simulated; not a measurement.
{"formula": "RbNa2BeF6", "space_group": "C2/c", "property": "effective masses", "method": {"name": "r²SCAN without spin–orbit coupling or phonons, as the bare bands' conductivity masses, averaged over each edge's carriers at 300 K", "program": "The DFT code and BoltzTraP2 26.3.1"}, "notes": ["A carrier's mass is the harmonic mean over directions.", "The distance to the next band is the least at one k-point, among the states within 0.1 eV of the edge.", "A density-of-states mass is that of one band with both spins which would hold as many carriers.", "The moments are held in their order, which a real crystal may have lost at 300 K. Another order, even of nearly the same energy, can halve or double a heavy mass.", "Values are capped at 50 mₑ. A heavier mass is only rough, and the interpolation's noise can make it far too light.", "Coordinates of k are in the reciprocal axes of the conventional cell.", "The remaining notes are on the crystal's structure and ground state.", "Where the moments lie on non-metals, the gap in r²SCAN can be far narrower than a hybrid functional's.", "r²SCAN can choose the wrong magnetic order, or give one to a crystal that really has none."], "caution": "Some of these results are doubtful; see the notes after them.", "values": {"electron_mass_mₑ": "over 50", "electron_masses_by_direction_mₑ": {"at 18° from the normal to the bc plane": "over 50", "at 18° from c": "over 50", "along b": "over 50"}, "electron_density_of_states_mass_mₑ": 21, "effective_density_of_conduction_states_at_300_K_per_cm3": 2.5e+21, "conduction_bottom_at": "zone-boundary point k = (0.5, 0.5, 0)", "distance_to_the_next_conduction_band_of_its_spin_eV": 0.0, "distance_to_the_conduction_bottom_of_the_other_spin_eV": "over 5", "hole_mass_mₑ": "over 50", "hole_masses_by_direction_mₑ": {"at 6° from [101]": 33, "at 18° from [10−1]": "over 50", "along b": "over 50"}, "hole_density_of_states_mass_mₑ": 25, "effective_density_of_valence_states_at_300_K_per_cm3": 3.2e+21, "valence_top_at": "Γ", "distance_to_the_next_valence_band_of_its_spin_eV": 0.0, "distance_to_the_valence_top_of_the_other_spin_eV": 0.01}, "structure": {"cell": {"a": 9.714, "b": 12.709, "c": 6.539, "beta": 115.97}, "sites": [["Rb", "4e", 0, 0.1043, 0.25], ["Na", "8f", 0.1287, 0.3933, 0.0845], ["Be", "4e", 0, 0.8335, 0.25], ["F", "8f", 0.0688, 0.2343, 0.9671], ["F", "8f", 0.0949, 0.4506, 0.3918], ["F", "8f", 0.124, 0.0926, 0.7341]], "relaxed_in": "r²SCAN", "starting_structure": "a calculated one from the Alexandria database"}, "ground_state": {"method": "r²SCAN", "program": "dft", "energy_above_hull_meV_per_atom": 68, "magnetic_order": "ferromagnetic", "kind_of_order_is_decided_in_this_method": false}, "notes_on_the_results": {"notes": ["Electrons, whose edge lies at the zone-boundary point k = (0.5, 0.5, 0): 75 mₑ at 18° from the normal to the bc plane, 330 at 18° from c and 10000 along b, with a harmonic mean of 180. Their density-of-states mass, that of one band with both spins which would hold as many carriers as all their valleys do, is 21.5 mₑ. At the edge's own wavevector, the next band of its spin lies 0.03 eV higher. Among the states within 0.1 eV of the edge, that vertical distance falls to zero. The other spin's edge lies about 5.18 eV higher.", "Holes, whose edge lies at Γ: 32.7 mₑ at 6° from [101], 120 at 18° from [10−1] and 230 along b, with a harmonic mean of 69. Their density-of-states mass, that of one band with both spins which would hold as many carriers as all their valleys do, is 25.1 mₑ. At the edge's own wavevector, the next band of its spin lies 0.07 eV lower. Among the states within 0.1 eV of the edge, that vertical distance falls to zero. The other spin's edge lies about 0.01 eV lower.", "The gap of these bands, 1.69 eV, is well under HSE06's, 3.57, so their edges may be other states than the real ones, or have other shapes.", "A check of the slopes at some points suggests that the interpolation makes the holes about 8% too heavy.", "The remaining notes are on the crystal's structure and ground state.", "The magnetic order is undecided, since the lowest states are too close to rank with confidence."], "on_the_method": {"known_error": "We have no test on magnets or on bands as narrow as its electrons' and holes', whose masses depend strongly on the functional, and whose real carriers often hop as small polarons."}}, "run_times": {"this_property": ["r²SCAN single point with band energies, 5 runs (20 atoms, 100 k-points, spin-polarised): from 14 s (bands at 1 k-point) to 29 s (bands at 68 k-points) on 16 vCPUs, summing to 1.8 min.", "BoltzTraP2, band interpolation and Boltzmann transport (20 atoms, 18 bands, 82 irreducible k-points): 8 s on 4 vCPUs (AMD EPYC).", "Together these used 29 vCPU-minutes."]}}